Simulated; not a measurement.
{"formula": "Sb2F13", "space_group": "P-1", "property": "relaxed structure and formation energy", "method": {"name": "r²SCAN+rVV10", "program": "dft", "known_error": "On crystals of molecules or chains in our tests, it missed measured formation enthalpies by 0.07 eV per atom and volumes by 3% on average; but in 131 F-rich crystals, r²SCAN+rVV10, mostly without a U, made every volume smaller than the measured one, by 6% on average."}, "notes": ["The values with spin–orbit coupling rest on a further run, with no atom moved and the spins started along c. All the others leave it out.", "The hull is built from a list of measured and predicted phases of these elements, in the same method. Most of those were relaxed by a learned potential and then loosely by DFT, which in a few left the potential's cell as it was.", "The states at the Fermi level are averaged over about 0.1 eV.", "The cohesive energy is relative to free atoms, and not to free molecules.", "A label such as F1 counts that element's sites, in the structure's order.", "No start had opposed spins.", "The formation energy is relative to rhombohedral Sb and F₂ molecules.", "Our list of phases has no other structure of this formula, so none was compared.", "The crystal's molecules are separate and have unpaired electrons, so the run could miss a gap that needs those to stay on their own molecules, or the molecules to distort or pair up.", "Without a U, r²SCAN+rVV10 can turn an insulating oxide or halide with moments into a metal.", "r²SCAN+rVV10 can give a metal moments that are too large, or that the real one lacks, and can choose the wrong order."], "caution": "Some of these results are doubtful; see the notes after them.", "structure": {"cell": {"a": 4.911, "b": 6.611, "c": 7.251, "alpha": 69.18, "beta": 83.11, "gamma": 69.82}, "sites": [["Sb", "2i", 0.1529, 0.1239, 0.7233], ["F", "1a", 0, 0, 0], ["F", "2i", 0.1171, 0.8658, 0.6901], ["F", "2i", 0.2387, 0.7107, 0.3475], ["F", "2i", 0.1566, 0.3646, 0.8033], ["F", "2i", 0.298, 0.2365, 0.4723], ["F", "2i", 0.4172, 0.5189, 0.0797], ["F", "2i", 0.5193, 0.9443, 0.84]], "relaxed_in": "r²SCAN+rVV10", "before_relaxation": {"source": "a calculated one from the Materials Project", "space_group": "P-1", "cell": {"a": 5.087, "b": 6.67, "c": 7.427, "alpha": 64.15, "beta": 81.21, "gamma": 81.01}, "sites": [["Sb", "2i", 0.178, 0.1261, 0.7134], ["F", "1a", 0, 0, 0], ["F", "2i", 0.0797, 0.8706, 0.7074], ["F", "2i", 0.1517, 0.7095, 0.3628], ["F", "2i", 0.2625, 0.3506, 0.7773], ["F", "2i", 0.3593, 0.2317, 0.4568], ["F", "2i", 0.4478, 0.4386, 0.0978], ["F", "2i", 0.4902, 0.9547, 0.8388]]}}, "values": {"formation_energy_eV_per_atom": -1.918, "energy_above_hull_meV_per_atom": 50, "cohesive_energy_eV_per_atom": 3.06, "band_gap_eV": 0.0, "states_at_fermi_level_per_eV_per_atom": 0.52, "unenhanced_sommerfeld_coefficient_mJ_per_K2_per_mol_of_atoms": 1.23, "density_g_per_cm3": 3.94, "volume_Å3_per_atom": 13.77, "magnetic_order": "ferromagnetic", "kind_of_order_is_decided_in_this_method": false, "net_moment_μB_per_formula_unit": 1.0, "formation_energy_with_spin_orbit_eV_per_atom": -1.913, "band_gap_with_spin_orbit_eV": 0.0, "states_at_fermi_level_with_spin_orbit_per_eV_per_atom": 0.52, "dimensions_of_bonding": 0, "is_polar": false, "nearest_neighbours_Å": {"F–F": 1.38, "Sb–F": 1.86}, "neighbours": {"Sb": "6 F at 1.86 to 2.04 Å [SbF₆ octahedron, angles 84 to 96°]", "F1": "2 Sb at 2.04 Å (180° apart)", "F2, F3, F4, F5 and F7": "1 Sb at 1.86 to 1.88 Å", "F6": "1 F at 1.38 Å"}, "lowest_mixture_of_other_formulas": [{"formula": "SbF5", "space_group": "I4/m", "share_of_atoms": 0.8, "formation_energy_eV_per_atom": -2.438, "structure_is_by_analogy": true}, {"formula": "F2", "space_group": "Cmce", "share_of_atoms": 0.2, "formation_energy_eV_per_atom": -0.092, "structure_is_from": "the Materials Project"}], "energy_above_that_mixture_meV_per_atom": 50}, "notes_on_the_results": {"notes": ["DFT reaches this structure both by itself and after a learned potential has taken the relaxation's first steps. No distortion of lower symmetry was looked for, except any that an order of spins or orbitals brings, so the crystal may be unstable against one.", "The crystal's relaxation moved far from the starting structure.", "The strongest bonds, judged by their lengths, form separate Sb₂F₁₁ and F₂ groups, and the shortest contact between those is F–F at 2.59 Å."]}, "run_times": {"relaxation_and_ground_state": ["r²SCAN+rVV10 single point, 5 runs (15 atoms): from 5 s (140 k-points, light settings) to 26 s (48 k-points, spin-polarised) on 16 vCPUs (AMD EPYC), summing to 73 s.", "r²SCAN+rVV10 relaxation, unconverged, 2 runs (15 atoms, spin-polarised, 30 steps): 9.6 min (210 k-points) and 10 min (200 k-points) on 16 vCPUs (AMD EPYC).", "r²SCAN+rVV10 relaxation, 7 runs (15 atoms): from 34 s (80 k-points, spin-polarised, 2 steps) to 2.5 min (72 k-points, spin-polarised, 16 steps) on 16 vCPUs, summing to 9.0 min.", "r²SCAN+rVV10 single point with band energies, 2 runs (15 atoms, 462 k-points, spin-polarised): 63 s (bands at 45 k-points) and 85 s (bands at 589 k-points) on 16 vCPUs (AMD EPYC).", "r²SCAN+rVV10 single point with density of states (15 atoms, 112 k-points, 896-point k-mesh for the density of states, spin-polarised): 34 s on 16 vCPUs (AMD EPYC).", "r²SCAN+rVV10+SOC single point with density of states (15 atoms, 112 k-points, 896-point k-mesh for the density of states): 5.5 min on 16 vCPUs (AMD EPYC).", "Together these used 10 vCPU-hours."]}}